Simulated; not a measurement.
{"formula": "RhZn6", "space_group": "Fm-3m", "property": "plasma frequency and Fermi velocity", "method": {"name": "r²SCAN", "program": "The DFT code and BoltzTraP2 26.3.1", "known_error": "In our tests on 28 metals, its plasma frequencies missed the measured ones by 13% in the median and were mostly too high, most of all in the magnets Fe and FeSn, at 1.7 and 2.6 times the measured."}, "notes": ["BoltzTraP2 interpolated the bands from 73 irreducible k-points. The sums over the Fermi surface are at 300 K, without spin–orbit coupling. The plasma frequency is Drude's, unscreened. All electrons are taken to have one mean free path λ, which isn't calculated. Correlations that make electrons heavier are left out."], "structure": {"cell": {"a": 7.468}, "sites": [["Rh", "4a", 0, 0, 0], ["Zn", "24d", 0, 0.25, 0.25]], "relaxed_in": "r²SCAN", "starting_structure": "a calculated one from the Open Quantum Materials Database"}, "values": {"plasma_frequency_eV": 4.42, "rms_fermi_velocity_1e5_m_per_s": 6.3, "resistivity_times_mean_free_path_1e-16_ohm_m2": 17.1}, "ground_state": {"method": "r²SCAN", "program": "dft", "energy_above_hull_meV_per_atom": 45, "magnetic_order": "none"}, "notes_on_the_results": {"notes": ["On their own k-mesh, these sums have 0.28 states per eV and atom at the Fermi level."]}, "run_times": {"this_property": ["r²SCAN single point with band energies, 2 runs (7 atoms, 432 k-points): 9 s (bands at 35 k-points) and 12 s (bands at 73 k-points) on 4 vCPUs (Intel Xeon).", "r²SCAN single point with band energies (7 atoms, 432 k-points, bands at 320 k-points): 14 s on 16 vCPUs (Intel Xeon).", "BoltzTraP2, band interpolation and Boltzmann transport, 2 runs (7 atoms, 4 bands): 9 s (35 irreducible k-points) and 11 s (73 irreducible k-points) on 4 vCPUs (Intel Xeon).", "Together these used 6.5 vCPU-minutes."]}}